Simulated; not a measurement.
{"formula": "Na2U2ZrS6", "space_group": "C2/m", "property": "plasma frequency and Fermi velocity", "method": {"name": "r²SCAN", "program": "The DFT code and BoltzTraP2 26.3.1", "known_error": "In our tests on 28 metals, its plasma frequencies missed the measured ones by 13% in the median and were mostly too high, most of all in the magnets Fe and FeSn, at 1.7 and 2.6 times the measured."}, "notes": ["The sums over the Fermi surface are at 300 K, without spin–orbit coupling. The plasma frequency is Drude's, unscreened. All electrons are taken to have one mean free path λ, which isn't calculated. Correlations that make electrons heavier are left out.", "In reality an actinide's 5f bands are much changed by spin–orbit coupling and by correlation, which are left out, so these figures are only a rough guide wherever those bands reach the Fermi level.", "These are the figures of the magnetic order that is given, and can change much with that order.", "The remaining notes are on the crystal's structure and ground state.", "A partly filled 5f shell has several states in r²SCAN, and a calculation can end in one that is up to 0.1 eV per atom above the lowest, with another gap and another ranking of the magnetic orders.", "The ground state's moments on uranium are the spins alone, without the orbital moments that spin–orbit coupling brings. The real moments on uranium, and their order, may be quite different, or they may vanish.", "r²SCAN puts the filled 5f levels of uranium too high and the empty ones too low, which can close a gap, and then makes its magnetic order unreliable.", "r²SCAN can give a metal moments that are too large, or that the real one lacks, and can choose the wrong order."], "caution": "Some of these results are doubtful; see the notes after them.", "structure": {"cell": {"a": 6.88, "b": 11.745, "c": 7.065, "beta": 108.55}, "sites": [["Na", "4g", 0, 0.1678, 0], ["U", "4h", 0, 0.3353, 0.5], ["Zr", "2c", 0, 0, 0.5], ["S", "4i", 0.2353, 0, 0.2757], ["S", "8j", 0.2306, 0.1596, 0.7232]], "relaxed_in": "r²SCAN", "starting_structure": "a calculated one from the Alexandria database"}, "values": {"plasma_frequency_eV": 0.66, "rms_fermi_velocity_1e5_m_per_s": 2.09, "resistivity_times_mean_free_path_1e-16_ohm_m2": 274, "lowest_plasma_frequency_eV": 0.24, "highest_plasma_frequency_eV": 0.81, "resistivity_times_mean_free_path_along_best_axis_1e-16_ohm_m2": 183, "resistivity_times_mean_free_path_along_worst_axis_1e-16_ohm_m2": null, "spin_polarisation_of_current_percent": 100}, "ground_state": {"method": "r²SCAN", "program": "dft", "energy_above_hull_meV_per_atom": 43, "magnetic_order": "ferromagnetic", "kind_of_order_is_decided_in_this_method": false}, "notes_on_the_results": {"notes": ["The plasma frequency is 0.81 eV along b, 0.77 along a and 0.24 normal to the ab plane, with a root mean square of 0.66.", "The resistivity times λ is 183 × 10⁻¹⁶ Ω m² along b, 201 along a and 2000 normal to the ab plane, with a harmonic mean of 274. A product of over 999 isn't given as a value, since it is only rough, and the k-mesh's noise can make it far too low.", "The mean plasma frequency is 0.66 eV for the majority spin and 0.00 eV for the minority spin, which add in squares. In these sums the two spins have 0.09 and 0.00 states per eV and atom. With one relaxation time, the current's spin polarisation is 100%, in favour of the majority spin.", "A check of the slopes at some points suggests that the interpolation makes the plasma frequency about 4% too low.", "In this method it has few carriers, whose number rests on a slight overlap of the bands, so these figures are only rough.", "The remaining notes are on the crystal's structure and ground state.", "The magnetic order is undecided, since an order that lay near or below parallel spins in rougher runs has no final run on this structure.", "The ground state's bands, in r²SCAN, touch or overlap only slightly, and that functional can close a real gap."]}, "run_times": {"this_property": ["r²SCAN single point with band energies, 24 runs (11 atoms, 392 k-points, spin-polarised): from 28 s (bands at 148 k-points) to 2.7 min (bands at 590 k-points) on 16 vCPUs, summing to 26 min.", "BoltzTraP2, band interpolation and Boltzmann transport, 3 runs (11 atoms, 8 bands): from 3 s (148 irreducible k-points) to 7 s (1,180 irreducible k-points) on 4 vCPUs (AMD EPYC), summing to 14 s.", "BoltzTraP2, band interpolation and Boltzmann transport, 2 runs (11 atoms, 8 bands): 16 s (3,250 irreducible k-points) and 3.7 min (9,074 irreducible k-points) on 32 vCPUs (AMD EPYC).", "Together these used 9.1 vCPU-hours."]}}